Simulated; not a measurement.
{"material": "amorphous B₅₁Ti₂₅Al₂₄ oxide", "family": "silicate glasses and oxynitrides", "design": {"base": "B", "second": "Al", "second_percent": 24, "third": "Ti", "third_percent": 25, "fourth": null, "fourth_percent": 0, "nitrogen": 0}, "nominal_atomic_percent": {"Al": 9.14, "B": 19.43, "O": 61.9, "Ti": 9.52}, "method": "One cell of this glass, which learned potentials quenched from the melt and DFT then relaxed. One cell's values scatter about the glass's. Springs kept the hot anions from pairing. So fast a quench leaves more disorder than a real glass has, and the composition may really crystallise or unmix. VASP then calculated the cells in r²SCAN+rVV10 at one k-point, without spin. A cell counts as relaxed if no force is over 0.15 eV/Å. A learned potential proposes how the ions follow a strain or a field, and directions in which it slides are pinned. That can leave one cell's modulus a fifth too high. The moduli are Voigt's averages, an upper bound. Neighbours are counted within 1.32 times the cation's usual distance to its three nearest anions, and their means are over the cations. The mean bond length averages each kind of bond's median. The formation energy is from the elements' crystals and molecules, whose runs had their own cutoff and k-meshes, with no correction. The electrons' responses are plain r²SCAN's. The spectrum is of independent electrons on a finer mesh, with the empty bands raised by HSE06's shift. Tauc's line is fitted where α is 30,000 to 200,000 per cm, and no gap is given where it ends well below the cells' lowest transitions. The index is at 633 nm, from ε∞ in a finite field, with that spectrum's dispersion.", "check_against_measurements": {"summary": "Against measurements on dense films and bulk glasses of oxides and oxynitrides, this method's mean error, and its root-mean-square error in a change, were: density 1% low and 5% (45 cases); Young's modulus 18% low and 21% (29 cases); index 1% high and 3% (34 cases); dielectric constant κ 3% low and 37% (76 cases); Tauc gap 13% low and 23% (31 cases, and 1 with no value). Over amorphous materials of all sorts, they were 1% high and 2% for 50 bond lengths, and 1% high and 13% for 53 coordination numbers. No formation energy or thermal conductivity was compared.", "properties": {"density": {"bar": "met", "least_change_taken_as_resolved": "12%"}, "Young's modulus": {"bar": "missed, with an error in a change of 21% (23% among films), against a bar of 11% and 64% for predicting no change", "least_change_taken_as_resolved": "26%"}, "refractive index": {"bar": "missed, with an error in a change of 4.1% among films, against a bar of 3.5% and 19% for predicting no change", "least_change_taken_as_resolved": "7%"}, "dielectric constant κ": {"bar": "missed, with an error in a change of 37% (45% among films), against a bar of 15% and 90% for predicting no change", "least_change_taken_as_resolved": "57%"}, "Tauc gap": {"bar": "missed, with an error in a change of 23%, against a bar of 9% and 39% for predicting no change", "least_change_taken_as_resolved": "26%"}, "mean bond length": {"bar": "missed, with an error in a change of 2.7% among films, against a bar of 2% and 22% for predicting no change", "least_change_taken_as_resolved": "4%"}, "mean coordination number": {"bar": "missed, with an error in a change of 13% (15% among films), against a bar of 10% and 69% for predicting no change", "least_change_taken_as_resolved": "17%"}}}, "atoms_in_the_cell": {"Al": 9, "B": 19, "O": 60, "Ti": 9}, "density_g_per_cm3": 2.863, "youngs_modulus_gpa": 80.367, "mean_coordination": 3.919, "mean_bond_length_angstrom": 1.67, "formation_energy_ev_per_atom": -2.856, "bulk_modulus_gpa": 67.302, "shear_modulus_gpa": 30.887, "failures": [], "structure_from_the_learned_potential": {"cubic_cell_side_angstrom": 10.225, "positions_angstrom": {"Al": [[1.77, 4.587, 3.629], [4.776, 1.286, 3.08], [7.331, 1.9, 2.549], [5.933, 1.277, 5.7], [4.345, 8.459, 9.179], [5.417, 1.112, 0.019], [8.392, 5.227, 9.194], [0.927, 4.937, 9.509], [0.893, 2.186, 5.467]], "B": [[1.298, 0.294, 8.923], [0.826, 9.466, 3.258], [7.267, 1.51, 8.229], [1.677, 7.327, 3.72], [8.303, 8.06, 8.595], [0.667, 7.38, 1.599], [6.053, 4.627, 0.731], [6.868, 9.499, 9.699], [7.019, 5.938, 6.471], [2.056, 1.407, 2.248], [3.818, 8.586, 6.596], [1.8, 7.575, 9.836], [1.845, 3.435, 1.144], [9.459, 3.247, 3.538], [10.057, 3.99, 7.06], [3.06, 0.344, 5.315], [4.237, 6.36, 7.529], [3.253, 1.867, 8.486], [10.099, 6.233, 5.836]], "O": [[4.165, 9.319, 7.651], [9.761, 5.022, 0.393], [5.433, 2.788, 6.523], [4.285, 4.972, 7.216], [7.279, 0.92, 7.003], [8.639, 6.923, 9.113], [2.8, 8.444, 9.938], [9.323, 6.731, 4.841], [4.926, 6.948, 3.734], [7.414, 4.841, 0.473], [4.553, 1.994, 9.003], [7.277, 2.846, 8.443], [0.079, 2.694, 6.915], [5.851, 1.711, 1.584], [4.723, 6.817, 8.683], [10.195, 4.383, 3.258], [2.92, 2.535, 7.355], [7.582, 6.132, 2.911], [9.034, 9.378, 5.439], [1.814, 7.441, 2.337], [0.604, 7.898, 0.358], [3.336, 1.777, 2.3], [4.04, 1.295, 4.998], [4.41, 4.271, 4.4], [9.835, 4.532, 8.314], [0.548, 7.118, 6.644], [5.317, 4.317, 9.85], [2.431, 1.016, 9.167], [7.138, 8.66, 3.447], [1.245, 9.713, 7.797], [7.036, 0.772, 9.39], [8.605, 1.152, 1.656], [6.347, 1.651, 4.001], [3.791, 7.207, 6.521], [7.22, 7.301, 6.402], [9.824, 2.2, 4.258], [4.685, 9.758, 2.896], [1.745, 0.628, 5.505], [7.099, 5.25, 7.732], [9.09, 8.877, 7.797], [1.194, 2.263, 1.646], [2.283, 4.387, 2.001], [1.649, 0.199, 2.826], [5.446, 9.518, 10.145], [5.6, 4.657, 1.991], [7.887, 9.138, 0.399], [0.252, 0.334, 9.797], [1.185, 8.528, 4.29], [10.059, 4.874, 6.005], [1.785, 6.395, 9.191], [9.825, 9.218, 2.69], [6.987, 8.655, 8.54], [1.865, 6.187, 4.358], [9.761, 6.808, 2.158], [2.062, 3.414, 4.942], [6.701, 5.254, 5.365], [8.219, 3.406, 2.878], [6.024, 9.688, 5.578], [1.869, 3.615, 10.028], [3.484, 9.223, 5.384]], "Ti": [[8.823, 5.113, 1.946], [7.564, 9.115, 6.505], [0.331, 8.91, 6.476], [5.395, 8.692, 4.028], [9.377, 10.017, 0.921], [5.738, 5.374, 3.719], [8.6, 7.647, 3.487], [3.774, 3.525, 5.928], [5.731, 3.859, 8.147]]}}, "structure_relaxed_by_dft": {"cubic_cell_side_angstrom": 10.218, "positions_angstrom": {"Al": [[1.747, 4.574, 3.65], [4.782, 1.278, 3.02], [7.334, 1.924, 2.515], [5.914, 1.279, 5.654], [4.32, 8.455, 9.172], [5.407, 1.109, 10.21], [8.412, 5.304, 9.231], [0.913, 4.929, 9.589], [0.847, 2.185, 5.486]], "B": [[1.305, 0.274, 8.898], [0.864, 9.475, 3.267], [7.263, 1.5, 8.163], [1.686, 7.289, 3.729], [8.362, 8.111, 8.532], [0.62, 7.394, 1.633], [6.054, 4.656, 0.726], [6.875, 9.496, 9.648], [6.995, 5.916, 6.476], [2.096, 1.352, 2.21], [3.797, 8.576, 6.58], [1.781, 7.59, 9.869], [1.834, 3.386, 1.179], [9.425, 3.277, 3.554], [10.07, 3.94, 7.152], [3.015, 0.343, 5.282], [4.222, 6.348, 7.521], [3.247, 1.869, 8.469], [10.149, 6.198, 5.889]], "O": [[4.177, 9.302, 7.634], [9.763, 5.129, 0.473], [5.402, 2.761, 6.505], [4.283, 4.959, 7.199], [7.269, 0.898, 6.933], [8.74, 6.971, 9.007], [2.779, 8.472, 9.942], [9.321, 6.616, 4.906], [4.923, 6.913, 3.756], [7.403, 4.965, 0.488], [4.549, 2.003, 8.978], [7.272, 2.837, 8.363], [0.048, 2.635, 6.965], [5.876, 1.709, 1.544], [4.696, 6.811, 8.683], [10.167, 4.415, 3.297], [2.899, 2.534, 7.338], [7.561, 6.153, 3.023], [8.963, 9.186, 5.305], [1.789, 7.383, 2.343], [0.577, 7.933, 0.4], [3.381, 1.724, 2.139], [3.997, 1.292, 4.939], [4.406, 4.241, 4.388], [9.808, 4.474, 8.407], [0.599, 7.148, 6.655], [5.347, 4.309, 9.828], [2.43, 1.006, 9.146], [7.142, 8.653, 3.395], [1.279, 9.662, 7.781], [7.017, 0.769, 9.327], [8.6, 1.186, 1.604], [6.337, 1.656, 3.963], [3.775, 7.193, 6.507], [7.144, 7.291, 6.344], [9.763, 2.224, 4.286], [4.69, 9.736, 2.856], [1.69, 0.621, 5.488], [7.101, 5.284, 7.762], [9.092, 8.952, 7.695], [1.179, 2.208, 1.698], [2.28, 4.331, 2.04], [1.766, 0.149, 2.85], [5.452, 9.506, 10.107], [5.608, 4.644, 1.991], [7.91, 9.145, 0.347], [0.235, 0.324, 9.745], [1.157, 8.491, 4.286], [10.197, 4.85, 6.127], [1.771, 6.386, 9.265], [9.845, 9.307, 2.709], [7.017, 8.65, 8.483], [1.889, 6.163, 4.386], [9.69, 6.907, 2.239], [2.035, 3.38, 4.935], [6.681, 5.184, 5.402], [8.194, 3.434, 2.866], [5.986, 9.68, 5.52], [1.836, 3.571, 10.054], [3.436, 9.22, 5.381]], "Ti": [[8.76, 5.194, 2.021], [7.499, 9.081, 6.458], [0.363, 8.909, 6.436], [5.407, 8.662, 3.976], [9.382, 10.026, 0.904], [5.759, 5.355, 3.724], [8.67, 7.774, 3.66], [3.747, 3.506, 5.899], [5.744, 3.87, 8.115]]}}, "run_times": ["melt and quench on the learned potential PET-MAD-S 1.6 (with VASP's single points, to correct its pressure), 6 runs (97 to 100 atoms): 6,352 to 8,248 s each on 4 vCPUs (AMD EPYC).", "r²SCAN+rVV10 relaxation in VASP, 6 runs (97 to 100 atoms): 403 to 1,214 s each on 16 vCPUs (AMD EPYC, Intel Xeon).", "r²SCAN response to a field in VASP, 4 runs (97 to 100 atoms): 625 to 1,627 s each on 16 vCPUs (AMD EPYC, Intel Xeon).", "r²SCAN+rVV10 force constants in VASP, 4 runs (97 to 100 atoms): 426 to 655 s each on 16 vCPUs (AMD EPYC, Intel Xeon).", "r²SCAN+rVV10 elastic constants in VASP, 5 runs (97 to 100 atoms): 808 to 1,189 s each on 16 vCPUs (AMD EPYC).", "HSE06 levels in VASP, 4 runs (97 to 100 atoms): 159 to 177 s each on 16 vCPUs (AMD EPYC).", "r²SCAN optical spectrum in VASP, 4 runs (97 to 100 atoms): 362 to 618 s each on 16 vCPUs (AMD EPYC, Intel Xeon).", "r²SCAN response to a field in VASP (again, by damped steps, as the Born charges had missed their sum rule) (100 atoms): 2,001 s on 16 vCPUs (AMD EPYC).", "r²SCAN+rVV10 elastic constants in VASP, with no result: 1,038 s on 16 vCPUs (AMD EPYC)."]}